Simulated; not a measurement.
{"formula": "Sr2Bi2O2Se3", "space_group": "C2/m", "property": "orbital make-up of the electronic states", "method": {"name": "r²SCAN, with Löwdin's projections of the states", "program": "our DFT code", "known_error": "In our tests on 61 crystals, our DFT code and VASP agreed within 0.05 eV on a centre and 1 point on a share nine times in ten, but another choice of orbitals often changes a share by 10 to 60% of itself, and typically moves a centre by 0.1 eV, or by 0.3 for an early metal's d and 0.7 for a metal's p."}, "notes": ["Our DFT code projects the states on free atoms' orbitals, made orthogonal by Löwdin's method, and our own script averages over energy, so counts and shares are approximate.", "A shell's centre is the mean energy of the middle 80% of its filled states, over all its element's atoms, and its marks are the means around their 10% and 90% points. Its count includes its share of the bonds, so a formally empty shell has one too.", "What a shell has below the lowest energy that is counted, as in the 2s bands of N, O and F, is left out, so its count can be short.", "Energies are from the valence-band top, and states are counted down to −12 eV, or −17 for Bi 6s. A shell may have gaps between its marks, so its centre is a mean and needn't be a level. Weight in a distant band can pull a mark far out, and the centre too.", "The shares of the highest filled and the lowest empty state are means over any states that are degenerate with them. Those within 0.3 eV can differ, since a flatter band nearby can outweigh that state.", "The rest of the states lies in shells that aren't named, such as most elements' outer s, or in no orbital, as between the atoms. Most metals' empty p shells aren't projected on, so their neighbours' counts and shares take in part of that weight.", "The empty d shell of Sr is projected on for the shares, and not for the counts.", "The d shell of Sr is wide enough to take in part of the neighbours' states, so its weight in the filled states can be too high.", "These states are calculated without spin–orbit coupling, which would split Bi 6p and Se 4p.", "The remaining notes are on the crystal's structure and ground state.", "Without spin–orbit coupling, the gap in r²SCAN of a compound of Pb, Bi or Po can be far wider than the real one, as it is in PbTe and Bi₂Te₃.", "With spin–orbit coupling a gap in r²SCAN is usually too narrow, so it needn't be nearer the real one than the gap without."], "structure": {"cell": {"a": 13.566, "b": 4.101, "c": 9.581, "beta": 123.17}, "sites": [["Sr", "4i", 0.1069, 0, 0.3977], ["Bi", "4i", 0.3086, 0, 0.8624], ["O", "4i", 0.3126, 0, 0.6479], ["Se", "2a", 0, 0, 0], ["Se", "4i", 0.3714, 0, 0.2858]], "relaxed_in": "r²SCAN", "starting_structure": "a measured one from the Crystallography Open Database"}, "values": {"filled_shells": {"Bi 6s": {"electrons_per_atom": 1.8, "centre_eV": -9.98, "lower_mark_eV": -12.9, "upper_mark_eV": -3.5}, "Bi 6p": {"electrons_per_atom": 1.8, "centre_eV": -3.71, "lower_mark_eV": -4.8, "upper_mark_eV": -1.9}, "O 2p": {"electrons_per_atom": 5.2, "centre_eV": -3.02, "lower_mark_eV": -4.2, "upper_mark_eV": -1.7}, "Se 4p": {"electrons_per_atom": 4.9, "centre_eV": -2.11, "lower_mark_eV": -4.3, "upper_mark_eV": -1.0}}, "shares_within_0.3_eV_of_the_valence_band_top_percent": {"Se 4p": 75, "Bi 6s": 12, "O 2p": 5, "Bi 6p": 3, "Sr 4d": 2, "the rest": 2}, "shares_within_0.3_eV_of_the_conduction_band_bottom_percent": {"Bi 6p": 57, "Se 4p": 14, "Sr 4d": 7, "O 2p": 3, "the rest": 18}, "shares_of_the_highest_filled_state_percent": {"Se 4p": 76, "Bi 6s": 14, "O 2p": 5, "Sr 4d": 2, "Bi 6p": 1, "the rest": 2}, "shares_of_the_lowest_empty_state_percent": {"Bi 6p": 64, "Se 4p": 8, "O 2p": 5, "Sr 4d": 3, "the rest": 19}}, "ground_state": {"method": "r²SCAN", "program": "our DFT code", "energy_above_hull_meV_per_atom": 0, "magnetic_order": "none"}, "notes_on_the_results": {"notes": ["The remaining notes are on the crystal's structure and ground state.", "The crystal's relaxation began in space group P2_1/c with 18 atoms in the primitive cell, and ended within 0.03 Å of the higher symmetry of space group C2/m."]}, "run_times": {"this_property": ["Our DFT code, r²SCAN single point with density of states, 2 runs (9 atoms, 7×7×7 k-mesh, 15×15×15 k-mesh for the density of states): 60 to 67 s each on 16 vCPUs (AMD EPYC).", "Of these, the runs added for the analysis of the shells (methods run: r²SCAN) used 18 vCPU-minutes.", "Of these, the runs added for the analysis of the band edges (methods run: r²SCAN) used 16 vCPU-minutes.", "A calculation may also rest on runs that weren't added for it."]}}